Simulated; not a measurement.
{"step": "Pt(CH2)* → Pt* + CH2*", "face": "PtSi(011)", "about": "Part of a network of reactions for the thermal atomic layer deposition of PtSi on itself. The slab was cut from the crystal at rev-vdW-DF2's lattice (a = 5.657, b = 3.626, c = 5.967 Å), and is 8.2 Å thick, with its lowest 50% of atoms held and Si outermost. In rev-vdW-DF2 it had the lowest surface energy of 37 endings of 9 low-index faces that aren't polar, each in its smallest cell, at chemical potentials midway between those of the film's equilibria with its two neighbouring solids. In rev-vdW-DF2's tests of this slab with Cl, CO and an adatom, a finer k-mesh than the energies' moved an energy of adsorption by up to 0.02 eV (1.4%), and more held layers by 0.11 eV (9.7%), where the percentages are of those energies' mean size.", "method": "Plane-wave PAW DFT in our DFT code. rev-vdW-DF2 made the structures and vibrations, from starts that learned potentials proposed, and r²SCAN+rVV10, optB88-vdW and RPBE are single points on those structures. optB88-vdW is close kin to rev-vdW-DF2, so their agreement shows little, and RPBE has no dispersion, so it binds large fragments too weakly. A star marks what is adsorbed. Each fragment is alone in its cell on a clean face, where a film that grows is crowded and rough. Energies are electronic, with no zero-point energy unless they say so. The slab is Pt48Si48, with its lowest 48 atoms held, in a cell of 1.58 nm² by 25 Å, with a dipole correction. Its k-mesh is 2×2 shifted for structures and 2×2 shifted for energies, which are extrapolated from a Gaussian smearing of 0.2 eV. Each energy had a search for lower electronic states. rev-vdW-DF2's also tested for a magnet, and the other methods have spin only where it found one. Wavenumbers are with the slab held still, so by the reduced mass the stretch of a bond to one of its atoms is too low, by up to about half where that atom is much the lighter. Reactants and products are each at their lowest found, and apart, from runs that aren't among those timed here. Atoms count as bonded within 1.22 times the sum of their covalent radii plus 0.1 Å, and hollows of different stacking aren't told apart.", "search": "The learned potential PET-MAD began 18 scans and 40 guesses with the bonds half made, and refined the lowest, which it also tried at 24 other places. Another learned potential climbed from 32 copies of the lowest tops. DFT tried 4 of the lowest paths, and a lower one may exist. Moves between sites and conformers are taken to be faster than the step. One calculator jumped between all these structures, which is the likely cause of any warning on its trajectory's energy.", "known_errors": ["Against 15 barriers of small molecules on Ru, Rh, Ir and NiAl, derived from measurements (three are those of functionals that match molecular beams, one of them RPBE), the mean absolute error was 0.41 eV (46% of the mean size) in rev-vdW-DF2, 0.50 (55%) in r²SCAN+rVV10, 0.35 (39%) in optB88-vdW and 0.16 (18%) in RPBE. On average rev-vdW-DF2 put the 7 from the gas 0.56 eV (77%) too low, the 5 splittings on the surface 0.29 eV (31%) too low and the 3 recombinations 0.28 eV (22%) too high. In rev-vdW-DF2, 29 differences between them of over 0.2 eV (0.87 on average) were 58% off, and 86% had the right sign. So rev-vdW-DF2 missed our pass mark (0.2 eV and 25%, with differences under 50% off and 85% right in sign). RPBE met it. Trends between faces are barely tested. No measured case had a halogen, a precursor or a large ligand, or was on Mo or a silicide.", "In all 26 whole reactions that were checked against tabulated enthalpies (of metal halides, carbonyls and RuO₄), all four methods put the way from the gaseous precursor to the film too far uphill, by a mean 1.6 to 1.9 eV a molecule (47% to 57% of the mean size). Their spread doesn't show this error, and how it's shared among the steps is unknown.", "A random 162 steps were searched again on PET-MAD alone, about three times as hard and from another seed. In rev-vdW-DF2 its top was over 0.1 eV lower (about 14% of a typical barrier) in 24, and that much higher in 11. Only 10 of the lower ones were converged saddles that lead to the products, and those were at most 0.5 eV lower.", "As a test of the program alone, VASP made r²SCAN+rVV10 single points on the same structures for 1099 steps of smaller fragments without spin. Its barriers differed from our DFT code's by a mean 0.004 eV (0.6% of their mean size), and by at most 0.03."], "outcome": "The top is a saddle that was converged on DFT's forces, with a negative curvature along its mode. DFT relaxations from its two sides gave the structures before and after it. Those could stop at 0.05 eV/Å, so either may be a shelf and no true minimum.", "top_above_the_reactants_eV": {"rev-vdW-DF2": 0.51, "r²SCAN+rVV10": 0.5, "optB88-vdW": 0.48, "RPBE": 0.54, "range": "0.06 eV, 12% of their mean size (0.03 eV without RPBE)"}, "reaction_energy_eV": {"rev-vdW-DF2": 0.29, "r²SCAN+rVV10": 0.27, "optB88-vdW": 0.28, "RPBE": 0.37, "range": "0.10 eV, 33% of their mean size (0.02 eV without RPBE)", "signs": "agree"}, "rates": {"about": "By transition-state theory, at kT/h over the highest in free energy of the top and the two sides, with no tunnelling, diffusion or count of equivalent paths. Where two fragments meet, a constant is per site, and is to be multiplied by both coverages. The adsorbate's atoms vibrate harmonically on a rigid slab, with imaginary modes and those under 50 cm⁻¹ raised to that, which understates the entropy of what is loosely bound.", "°C": [200, 300, 400], "forward": {"rev-vdW-DF2_zero_point_change_to_the_top_eV": -0.01, "rev-vdW-DF2_prefactor_over_the_top_at_300_°C_per_s": "1.8e+12", "log10_rate_constant_per_s": {"rev-vdW-DF2": [7.0, 7.9, 8.6], "r²SCAN+rVV10": [7.1, 8.0, 8.7], "optB88-vdW": [7.3, 8.2, 8.8], "RPBE": [6.7, 7.7, 8.4], "range": [0.6, 0.5, 0.4], "range_without_RPBE": [0.3, 0.3, 0.2]}}, "backward": {"rev-vdW-DF2_zero_point_change_to_the_top_eV": -0.03, "rev-vdW-DF2_prefactor_over_the_top_at_300_°C_per_s": "3.1e+12", "log10_rate_constant_per_s": {"rev-vdW-DF2": [10.4, 10.8, 11.1], "r²SCAN+rVV10": [10.3, 10.7, 11.0], "optB88-vdW": [10.6, 11.0, 11.2], "RPBE": [11.0, 11.3, 11.5], "range": [0.7, 0.6, 0.5], "range_without_RPBE": [0.3, 0.3, 0.2]}}}, "in_rev-vdW-DF2": {"apart": {"Pt(CH2)*": "Pt to 3 Pt and 2 Si; C to 1 Si", "Pt*": "Pt to 4 Pt and 2 Si", "CH2*": "C to 1 Pt and 1 Si"}, "along_the_path": {"before": {"eV_against_the_top_on_the_structures_mesh": -0.25, "parting_Pt1–C2_Å": 2.15, "bonded": "Pt to 2 Pt and 1 Si; C to 1 Si"}, "top": {"eV_against_the_top_on_the_structures_mesh": 0.0, "parting_Pt1–C2_Å": 2.49, "bonded": "Pt to 2 Pt and 2 Si; C to 1 Si"}, "after": {"eV_against_the_top_on_the_structures_mesh": -0.28, "parting_Pt1–C2_Å": 3.31, "bonded": "Pt to 4 Pt and 2 Si; C to 1 Pt and 1 Si"}}, "at_the_top": {"bonds_to_the_slab_Å": {"Pt1–Si(s)": [2.3, 2.6], "Pt1–Pt(s)": [2.72, 2.74], "C2–Si(s)": [1.89]}, "own_bonds_Å": {"Pt1–C2": 2.49, "C2–H3": 1.1, "C2–H4": 1.1}, "bader_charge_e": -1.32, "bader_charges_e": {"Pt1": -0.56, "C2": -0.87, "H3": 0.05, "H4": 0.06}, "work_function_eV": {"clean": 5.07, "with_it": 4.94}, "d_band_centre_of_the_bonded_atoms_when_clean_eV": -3.4, "largest_move_of_a_slab_atom_Å": 0.23, "wavenumbers_cm-1": "26 102 118 176 234 490 583 778 815 1284 2950 3053", "structure_Å": "Pt1 0.00 0.00 0.74; C2 -0.53 2.39 1.21; H3 -1.25 2.22 2.02; H4 0.52 2.44 1.55; Si(s) -0.41 -0.62 -1.75; Pt(s) 1.66 0.65 -1.31; Pt(s) -1.33 1.58 -1.05; Si(s) 1.40 -1.73 0.14; Si(s) -0.99 3.78 0.01"}}, "doubts": ["Some of these results are doubtful; see the notes after them."], "notes_on_the_results": {"doubts": ["On a rigid slab the saddle has no imaginary mode, so its lowest one is left out of the rates."]}, "run_times": ["a search for a fragment's poses with the learned potential PET-MAD (100 atoms): 153 s on 16 vCPUs (Intel Xeon).", "a search for a step's saddles with the learned potential PET-MAD (100 atoms): 867 s on 16 vCPUs (AMD EPYC).", "rev-vdW-DF2 search for a saddle and its ends in our DFT code, with the learned potential PET-MAD choosing the steps, 2 runs (100 atoms): 654 to 1,167 s each on 16 vCPUs (AMD EPYC).", "rev-vdW-DF2 relaxation of a slab in our DFT code (96 atoms): 43 s on 16 vCPUs (AMD EPYC).", "rev-vdW-DF2 single point on a slab in our DFT code, with a search for lower electronic states, 3 runs (96 to 100 atoms): 25 to 338 s each on 16 vCPUs (AMD EPYC).", "r²SCAN+rVV10 single point on a slab in our DFT code, with a search for lower electronic states, 2 runs (96 to 100 atoms): 137 to 494 s each on 16 vCPUs (AMD EPYC, Intel Xeon).", "optB88-vdW single point on a slab in our DFT code, with a search for lower electronic states, 2 runs (96 to 100 atoms): 42 to 61 s each on 16 vCPUs (AMD EPYC).", "RPBE single point on a slab in our DFT code, with a search for lower electronic states, 2 runs (96 to 100 atoms): 25 to 123 s each on 16 vCPUs (AMD EPYC, Intel Xeon).", "searches for saddles and their ends with a learned potential, and not DFT (100 atoms): 19 s on one shared H100.", "rev-vdW-DF2 force constants of an adsorbate by finite differences in our DFT code (100 atoms): 406 s on 16 vCPUs (AMD EPYC)."]}